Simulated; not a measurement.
{"formula": "Y2Zn16Al", "space_group": "R3m", "property": "relaxed structure and formation energy", "method": {"name": "r²SCAN", "program": "dft", "known_error": "On alloys and other crystals with few anions or none in our tests, it missed measured formation enthalpies by 0.05 eV per atom and volumes by 1.5% on average. Its competing phases and elements may have used any of our builds. Put on one zero, their energies agreed within 0.13 meV per atom in nine of ten, but about one magnetic run in fifty ended in another state."}, "notes": ["A learned potential took the relaxation's first steps, and DFT finished it. No distortion of lower symmetry was looked for, except any that an order of spins or orbitals brings, so the crystal may be unstable against one.", "The hull is built from a list of measured and predicted phases of these elements, in the same method. Most of those were relaxed by a learned potential and then loosely by DFT, which in a few left the potential's cell as it was.", "In our tests the cohesive energies of 22 transition metals missed by 0.4 eV per atom on average, and a compound carries its elements' errors in proportion.", "The states at the Fermi level are averaged over about 0.1 eV.", "A label such as Y1 counts that element's sites, in the structure's order.", "The formation energy is relative to hcp Y (ferromagnetic in r²SCAN, unlike the real metal; the moments lower that metal by about 40 meV per Y atom), hcp Zn and fcc Al.", "Our list of phases has no other structure of this formula, so none was compared."], "structure": {"cell": {"a": 8.877, "c": 12.961}, "sites": [["Y", "3a", 0, 0, 0], ["Y", "3a", 0, 0, 0.329], ["Zn", "3a", 0, 0, 0.5631], ["Zn", "9b", 0.1621, 0.8379, 0.1515], ["Zn", "9b", 0.1654, 0.8346, 0.4978], ["Zn", "9b", 0.1711, 0.8289, 0.8446], ["Zn", "18c", 0.0362, 0.3695, 0.331], ["Al", "3a", 0, 0, 0.7613]], "relaxed_in": "r²SCAN", "before_relaxation": {"source": "a calculated one from the Alexandria database", "space_group": "R3m", "cell": {"a": 8.992, "c": 13.155}, "sites": [["Y", "3a", 0, 0, 0], ["Y", "3a", 0, 0, 0.3296], ["Zn", "3a", 0, 0, 0.5642], ["Zn", "9b", 0.1614, 0.8386, 0.1516], ["Zn", "9b", 0.1654, 0.8346, 0.4981], ["Zn", "9b", 0.1716, 0.8284, 0.8451], ["Zn", "18c", 0.0337, 0.367, 0.3314], ["Al", "3a", 0, 0, 0.7619]]}}, "values": {"formation_energy_eV_per_atom": -0.285, "energy_above_hull_meV_per_atom": 0, "cohesive_energy_eV_per_atom": 2.15, "band_gap_eV": 0.0, "states_at_fermi_level_per_eV_per_atom": 0.18, "unenhanced_sommerfeld_coefficient_mJ_per_K2_per_mol_of_atoms": 0.42, "density_g_per_cm3": 7.05, "volume_Å3_per_atom": 15.52, "magnetic_order": "none", "dimensions_of_bonding": 3, "is_polar": true, "nearest_neighbours_Å": {"Zn–Zn": 2.52, "Zn–Al": 2.57, "Y–Zn": 3.03, "Y–Al": 3.09}, "neighbours": {"Y1": "1 Al at 3.09 Å and 18 Zn at 3.13 to 3.40 Å", "Y2": "19 Zn at 3.03 to 3.39 Å", "Zn1": "1 Al at 2.57 Å, 12 Zn (3 at 2.68, 3 at 2.82 and 6 at 2.95 Å) and 1 Y at 3.03 Å", "Zn2": "9 Zn at 2.52 to 2.82 Å and 3 Y (1 at 3.17, 1 at 3.32 and 1 at 3.39 Å) [distorted icosahedron]", "Zn3": "9 Zn at 2.54 to 2.68 Å, 1 Al at 2.74 Å and 2 Y at 3.35 and 3.39 Å [icosahedron]", "Zn4": "8 Zn at 2.52 to 2.70 Å, 1 Al at 2.84 Å and 3 Y (1 at 3.17, 1 at 3.31 and 1 at 3.40 Å) [distorted icosahedron]", "Zn5": "9 Zn at 2.54 to 2.95 Å, 1 Al at 2.92 Å and 2 Y at 3.13 Å", "Al": "13 Zn at 2.57 to 2.92 Å and 1 Y at 3.09 Å"}, "lowest_mixture_of_other_formulas": [{"formula": "Y2Zn17", "space_group": "R-3m", "share_of_atoms": 0.5, "formation_energy_eV_per_atom": -0.283, "structure_is_from": "the Materials Project"}, {"formula": "Y2Zn15Al2", "space_group": "R-3m", "share_of_atoms": 0.5, "formation_energy_eV_per_atom": -0.28, "structure_is_from": "Alexandria"}], "energy_above_that_mixture_meV_per_atom": -3}, "notes_on_the_results": {"notes": ["The relaxed crystal is itself among the listed phases, one from Alexandria.", "No lower state came from starting with parallel spins."]}, "run_times": {"relaxation_and_ground_state": ["The learned potential PET-MAD, first guess at the structure, which DFT may not use (19 atoms): 10 s on 4 vCPUs (AMD EPYC).", "r²SCAN single point, 2 runs (19 atoms): 22 s (32 k-points, spin-polarised) and 24 s (112 k-points, light settings) on 4 vCPUs (AMD EPYC).", "r²SCAN single point, 3 runs (19 atoms): from 11 s (112 k-points, spin-polarised, light settings) to 17 s (400 k-points) on 16 vCPUs (AMD EPYC), summing to 40 s.", "r²SCAN relaxation (19 atoms, 175 k-points, 5 steps): 19 s on 16 vCPUs (AMD EPYC).", "r²SCAN single point with band energies (19 atoms, 175 k-points, bands at 98 k-points): 29 s on 16 vCPUs (AMD EPYC).", "Together these used 27 vCPU-minutes."]}}